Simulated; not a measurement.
{"formula": "Zr5NbC6", "space_group": "C2/m", "property": "orbital make-up of the electronic states", "method": {"name": "r²SCAN, with Löwdin's projections of the states", "program": "our DFT code", "known_error": "In our tests on 61 crystals, our DFT code and VASP agreed within 0.05 eV on a centre and 1 point on a share nine times in ten, but another choice of orbitals often changes a share by 10 to 60% of itself, and typically moves a centre by 0.1 eV, or by 0.3 for an early metal's d and 0.7 for a metal's p."}, "notes": ["Our DFT code projects the states on free atoms' orbitals, made orthogonal by Löwdin's method, and our own script averages over energy, so counts and shares are approximate.", "A shell's centre is the mean energy of the middle 80% of its filled states, over all its element's atoms, and its marks are the means around their 10% and 90% points. Its count includes its share of the bonds, so a formally empty shell has one too.", "Energies are from the Fermi level, and states are counted down to −17 eV. A shell may have gaps between its marks, so its centre is a mean and needn't be a level. Weight in a distant band can pull a mark far out, and the centre too.", "Densities of states are of both spins, and are converged to about 5%, except beside narrow peaks and in dips. Those at the Fermi level are averaged over about 0.1 eV, so beside a steep edge they take in its tail.", "The rest of the states lies in shells that aren't named, such as most elements' outer s, or in no orbital, as between the atoms. Most metals' empty p shells aren't projected on, so their neighbours' counts and shares take in part of that weight."], "values": {"filled_shells": {"Zr 4d": {"electrons_per_atom": 2.8, "centre_eV": null, "lower_mark_eV": null, "upper_mark_eV": -1.7}, "Nb 4d": {"electrons_per_atom": 3.7, "centre_eV": null, "lower_mark_eV": null, "upper_mark_eV": -2.0}, "C 2p": {"electrons_per_atom": 3.3, "centre_eV": -3.12, "lower_mark_eV": -4.7, "upper_mark_eV": -1.4}}, "states_at_the_fermi_level_per_eV_per_atom": 0.18, "mean_states_per_eV_per_atom_in_ranges_from_the_fermi_level": {"−1.5 to 0 eV": 0.18, "−0.3 to 0 eV": 0.17, "0 to 0.3 eV": 0.2, "0 to 1.5 eV": 0.27}, "shares_at_the_fermi_level_percent": {"C 2p": 46, "Zr 4d": 37, "Nb 4d": 13, "the rest": 4}, "states_at_the_fermi_level_per_eV_per_atom_of_its_element": {"Zr 4d": 0.16, "Nb 4d": 0.28, "C 2p": 0.17}}, "structure": {"cell": {"a": 5.717, "b": 9.903, "c": 5.718, "beta": 109.47}, "sites": [["Zr", "2a", 0, 0, 0], ["Zr", "4g", 0, 0.3333, 0], ["Zr", "4h", 0, 0.1664, 0.5], ["Nb", "2d", 0, 0.5, 0.5], ["C", "4i", 0.2554, 0, 0.7461], ["C", "8j", 0.2451, 0.3366, 0.7453]], "relaxed_in": "r²SCAN", "starting_structure": "a calculated one from the Alexandria database"}, "ground_state": {"method": "r²SCAN", "program": "our DFT code", "energy_above_hull_meV_per_atom": 0, "magnetic_order": "none"}, "notes_on_the_results": {"notes": ["Part of Zr 4d lies far down, among the s bands, which pull its lower mark down to −9.8 eV, and can pull its centre too, which comes out at −3.72 eV, so neither is given as a value.", "Part of Nb 4d lies far down, among the s bands, which pull its lower mark down to −9.2 eV, and can pull its centre too, which comes out at −3.88 eV, so neither is given as a value.", "Within 1.5 eV of the Fermi level the density of states, per eV and atom and averaged over about 0.1 eV, is highest (0.33) at +1.20 eV. Within 1.5 eV of the Fermi level it is lowest (0.12) at −0.65 eV."]}, "run_times": {"this_property": ["Our DFT code, r²SCAN single point with density of states (12 atoms, 448 k-points, 2,352-point k-mesh for the density of states): 35 s on 16 vCPUs (AMD EPYC)."]}}